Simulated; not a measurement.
{"formula": "Mn7SiO12", "space_group": "I4_1/acd", "property": "band gap and magnetic moments under pressure", "method": {"name": "r²SCAN+U (U = 1.7 eV on Mn), from cells of slightly less and more volume with the shape and atoms relaxed, at 0 K", "program": "dft", "known_error": "In our tests of r²SCAN on nine mostly stiff crystals without moments, the gap's dE/d ln V was on average 1.0 eV from the measured one and its dE/dP 7 meV per GPa, though a soft crystal's error per GPa can be many times that, and those tests say nothing of a magnet's slopes."}, "notes": ["The remaining notes are on the crystal's structure and ground state.", "In our tests on oxides of divalent Mn or Ni, the gap in r²SCAN with a U was mostly too narrow, by up to 1.8 eV.", "r²SCAN+U can choose the wrong magnetic order, or give one to a crystal that really has none."], "caution": "Some of these results are doubtful; see the notes after them.", "values": {"gap_slope_with_pressure_meV_per_GPa": null, "gap_slope_with_log_volume_eV": null, "least_direct_gap_slope_with_log_volume_eV": -0.96, "log_moment_slope_with_log_volume": 0.2, "hydrostatic_bulk_modulus_GPa": 183}, "structure": {"origin_choice": 2, "cell": {"a": 9.469, "c": 18.76}, "sites": [["Mn", "8b", 0, 0.25, 0.125], ["Mn", "16c", 0, 0, 0], ["Mn", "16e", 0.0344, 0, 0.25], ["Mn", "16f", 0.2326, 0.4826, 0.125], ["Si", "8a", 0, 0.25, 0.375], ["O", "32g", 0.0791, 0.1351, 0.9249], ["O", "32g", 0.1049, 0.1022, 0.6953], ["O", "32g", 0.144, 0.0738, 0.057]], "relaxed_in": "r²SCAN+U (U = 1.7 eV on Mn)", "starting_structure": "a measured one from the Crystallography Open Database"}, "ground_state": {"method": "r²SCAN+U", "program": "dft", "energy_above_hull_meV_per_atom": 0, "band_gap_eV": 0.57, "magnetic_order": "ferromagnetic"}, "notes_on_the_results": {"notes": ["With 2% less and more volume (steps of 0.02 in ln V), and the shape and atoms relaxed, in the same magnetic order, the pressure changes by +3.82 and −3.48 GPa, which is a bulk modulus of 183 GPa. Each 1% of volume changes a by 0.36% and c by 0.27%.", "The r²SCAN+U gap changes by +5 meV when squeezed and by −19 meV when stretched. Those make no single slope. The squeezed side alone gives a dE/d ln V of −0.26 eV and the stretched side −0.95, and neither counts as a result.", "The least direct gap changes by +21 meV when squeezed and by −18 meV when stretched, so its dE/d ln V is −0.96 eV and its dE/dP is 5.3 meV per GPa.", "The integral of the spin density's size, which is 1.50 μB per atom, changes by −0.38% when squeezed and by +0.42% when stretched, so d ln m/d ln V is 0.20. The net moment doesn't change.", "A slope of under 1 eV in the volume is within the method's error, so even its sign is unsure."]}, "run_times": {"this_property": ["r²SCAN+U relaxation in a fixed cell, 5 runs (80 atoms, 75 k-points, spin-polarised): from 1.9 min to 4.3 min (both of those: 2 steps) on 16 vCPUs (Intel Xeon), summing to 17 min.", "r²SCAN+U single point with band energies, 3 runs (80 atoms, 75 k-points, spin-polarised): from 2.9 min (bands at 29 k-points) to 3.7 min (bands at 28 k-points) on 16 vCPUs (Intel Xeon), summing to 9.9 min.", "Together these used 7.1 vCPU-hours."]}}